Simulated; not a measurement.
{"formula": "Cs2PtC2", "space_group": "P-3m1", "property": "doping limits", "method": {"name": "r²SCAN supercells of the charged native defects, at one k-point, corrected for their size, and set against HSE06's band edges", "program": "VASP 6.6.1, with our DFT code for the band edges and the permittivity, and pydefect 0.10.1 for the correction", "known_error": "Where two crystals' limits differed by 0.75 eV or more, the one with the lower value had reached the higher measured carrier density in 26 of 26 p-type pairs, mostly against three oxides, and 36 of 47 n-type ones, and in wide gaps the limits can be too hopeful by 0.7 eV or more."}, "notes": ["The limits are from vacancies of Cs, Pt and C; the vacancy of a whole C₂ group; interstitial Cs, Pt and C; the antisites Cs on Pt, Cs on C, Pt on Cs, Pt on C, C on Cs and C on Pt. Net charges are in brackets, with any spin. The elements' usual charges are no guide here, so each is taken with its electrons paired at growing charges of both signs, up to one that is too great for it, and beyond 4 only as far as its ions' full charges lead. One that involves only Cs keeps its usual charge, though. Unpaired electrons are tried where one of those states has a level for them. A listed state needn't be the defect's stable one anywhere in the gap, and at a high charge may include carriers that the host traps beside it. A defect that rebuilds its bonds in a way that wasn't calculated may cost less, which would make a limit too hopeful. No group was calculated as an interstitial. The supercell has 50 atoms, and its images lie 11.4 Å apart. There, at one mean-value k-point, away from Γ, VASP relaxed 111 defect structures with PBEsol, and then, with r²SCAN, each defect's best at each charge that it held. A relaxation stops, often at its first step in the second functional, once it is predicted to gain under 4 meV more in the first or 8 meV in the second, and that gain is counted. One that runs out of steps may have up to 50 meV left. The size correction (after Kumagai and Oba) uses a static permittivity of 7 to 27 by axis.", "A limit is the Fermi level at which the first of these native defects costs nothing, and says nothing of whether a dopant dissolves or is shallow.", "The remaining notes are on the crystal's structure and ground state.", "In an intermetallic compound, boride, carbide or silicide of a transition metal, the gap in r²SCAN can be too wide as well as too narrow.", "With spin–orbit coupling a gap in r²SCAN is usually too narrow, so it needn't be nearer the real one than the gap without."], "structure": {"cell": {"a": 5.69, "c": 5.216}, "sites": [["Cs", "2d", "1/3", "2/3", 0.2757], ["Pt", "1a", 0, 0, 0], ["C", "2c", 0, 0, 0.3786]], "relaxed_in": "r²SCAN", "starting_structure": "a measured one from the Crystallography Open Database"}, "values": {"host_band_gap_eV": 1.93, "p_type_limit_above_valence_band_eV": 0.22, "n_type_limit_below_conduction_band_eV": -0.45, "growth_for_these_limits": "the best for each doping"}, "ground_state": {"method": "r²SCAN", "program": "our DFT code", "energy_above_hull_meV_per_atom": 0, "magnetic_order": "none"}, "notes_on_the_results": {"notes": ["Aligned by the mean electrostatic potential, HSE06's valence-band top lies 0.42 eV below r²SCAN's, and its conduction-band bottom 0.17 eV above r²SCAN's, whose gap is 1.34 eV with the supercell's settings. These values leave out spin–orbit coupling, which narrows the ground state's gap by 0.41 eV. The chemical potentials are bounded by the crystal's competing phases, calculated in our DFT code with r²SCAN at 0 K. Any lower form of its own formula is ignored.", "p-type limit: 0.22 eV, counted from the valence-band top into the gap. With the Fermi level there, interstitial Cs (+) costs nothing. By HSE06's edges that is too near the edge to tell whether p-type doping is hindered. This is in the growth that favours p-type doping most, with chemical potentials, counted from the elements at 0 K, of −0.24 eV for Cs, −0.28 eV for Pt and −0.06 eV for C, in equilibrium with solid Cs₂Pt₃ from Alexandria and solid CsC₈ (structure by analogy). The limit depends on how stable solid Cs₂Pt₃ and solid CsC₈ really are, for which only a predicted structure was used.", "In that growth, with the Fermi level at the valence-band top, the formation energies, in the order in which the donors would pin it, are −0.22 eV for interstitial Cs (+), 2.06 eV for Cs on C (3+), 1.90 eV for the C vacancy (2+), 2.02 eV for Cs on C (2+, spin 1/2), 2.11 eV for Pt on C (2+), 2.29 eV for interstitial Pt (2+), 1.52 eV for Cs on Pt (+), 1.52 eV for the C₂ vacancy (+, spin 1/2), 1.75 eV for interstitial Pt (+, spin 1/2), 3.64 eV for interstitial C (2+), 2.10 eV for the C vacancy (+, spin 1/2), 2.13 eV for Pt on C (+, spin 1/2), 2.52 eV for Cs on C (+, spin 1), 5.26 eV for C on Pt (2+), 3.04 eV for Pt on Cs (+), 4.07 eV for C on Pt (+, spin 1/2) and 5.01 eV for C on Cs (+). Where a defect costs more at a greater charge, by these energies it never takes that charge with the Fermi level in the gap. For interstitial C (+) there is only a rough estimate from PBEsol, by which it would pin the Fermi level later. Interstitial Cs (+) has 3 Pt at 3.37 Å, 6 C at 3.37 to 3.98 Å and 5 Cs at 3.55 to 3.64 Å, and one Cs atom has moved 1.2 Å away from it.", "n-type limit: −0.45 eV, counted from the conduction-band bottom into the gap, and so inside the band. Only with the Fermi level there would the Cs vacancy (−) cost nothing. This is in the growth that favours n-type doping most, with chemical potentials, counted from the elements at 0 K, of 0.00 eV for Cs, −0.71 eV for Pt and −0.09 eV for C, in equilibrium with elemental Cs and solid CsC₈ (structure by analogy).", "In that growth, with the Fermi level at the conduction-band bottom, the formation energies, in the order in which the acceptors would pin it, are 0.45 eV for the Cs vacancy (−), 2.68 eV for Pt on Cs (3−), 2.38 eV for interstitial Pt (2−), 3.60 eV for Pt on C (3−, spin 1/2), 2.62 eV for Pt on Cs (2−, spin 1/2), 2.70 eV for Pt on C (2−), 3.13 eV for the C vacancy (2−), 3.76 eV for C on Pt (2−), 2.27 eV for the C₂ vacancy (−, spin 1/2), 2.37 eV for interstitial Pt (−, spin 1/2), 4.85 eV for interstitial C (2−), 2.46 eV for Pt on C (−, spin 1/2), 2.50 eV for Pt on Cs (−), 5.19 eV for C on Cs (2−, spin 1/2), 2.78 eV for the C vacancy (−, spin 1/2), 3.25 eV for C on Pt (−, spin 1/2), 4.42 eV for interstitial C (−, spin 3/2) and 5.20 eV for C on Cs (−, spin 1). Where a defect costs more at a greater charge, by these energies it never takes that charge with the Fermi level in the gap. For Cs on C (−), a lower form of C on Cs (−, spin 1) and C on Cs (3−) there is only a rough estimate from PBEsol, by which each would pin the Fermi level later. Around the Cs vacancy (−), its 6 nearest C (at first 3.33 to 3.75 Å away) move about 0.1 Å outwards, its 3 nearest Pt (at first 3.59 Å away) move about 0.1 Å outwards, and its 3 nearest Cs (at first 4.03 Å away) move about 0.35 Å inwards.", "The Pt vacancy (2+), the Pt vacancy (+), the C vacancy (4+), the C vacancy (3+), the C₂ vacancy (2+), interstitial Cs (2+), interstitial Pt (4+), interstitial Pt (3+), interstitial C (4+), interstitial C (3+), Cs on Pt (3+), Cs on Pt (2+), Cs on C (5+), Cs on C (4+), Pt on Cs (3+), Pt on Cs (2+), Pt on C (4+), Pt on C (3+), C on Cs (3+), C on Cs (2+), C on Pt (4+) and C on Pt (3+) are left out, since each doesn't hold that charge here, and takes electrons from the valence band or from distant atoms. The Pt vacancy (2−), the C vacancy (4−), the C vacancy (3−), the C₂ vacancy (2−), interstitial Pt (4−), interstitial Pt (3−), interstitial C (4−), interstitial C (3−), Cs on Pt (−), Cs on C (3−), Pt on C (4−), C on Cs (5−), C on Pt (4−) and C on Pt (3−) are left out, since each doesn't hold that charge here, and gives electrons to the conduction band or to distant atoms. Whether a defect holds a charge was tested only in PBEsol or r²SCAN, so a state that is left out might be held with the Fermi level between r²SCAN's band edge and HSE06's. Both limits lie beyond r²SCAN's own band edges, so such a state could pin the Fermi level sooner. A hole or an electron in a wide orbital that is made of a band's own states is taken to move with that band's edge from r²SCAN to HSE06. The formation energies above include that change, which is 0.84 eV for interstitial Pt (2+), 1.67 eV for interstitial C (2+), 0.84 eV for Pt on Cs (+), 0.84 eV for C on Cs (+), 1.67 eV for C on Pt (2+), 0.42 eV for C on Pt (+, spin 1/2), 0.35 eV for Pt on C (3−, spin 1/2) and 0.35 eV for C on Pt (2−)."]}, "run_times": {"this_property": ["Our DFT code, r²SCAN single point, 2 runs (5 atoms): 7 s (80 k-points) and 7 s (336 k-points) on 4 vCPUs (AMD EPYC).", "Our DFT code, HSE06 single point with band energies (5 atoms, 5×5×5 k-mesh, bands at 8 k-points): 74 s on 16 vCPUs (Intel Xeon).", "Our DFT code, r²SCAN single point with band energies (5 atoms, 150 k-points, bands at 4 k-points): 7 s on 4 vCPUs (Intel Xeon).", "Our DFT code, r²SCAN DFPT Γ-point phonons, permittivity and Born charges with their ground state (5 atoms, 180 k-points, 9×9×9 k-mesh for the density and further k-points of its own for the field's response): 30 s on 16 vCPUs (AMD EPYC).", "Our DFT code, r²SCAN DFPT Γ-point phonons with their ground state (5 atoms, 750 k-points): 24 s on 16 vCPUs (AMD EPYC).", "pydefect, finite-size charge corrections, 151 runs: 1 to 4 s each on 4 vCPUs, summing to 5.9 min.", "Its runs, timed or not, include those on the perfect crystal, and any on an element, but not those behind its hull of competing phases."]}}